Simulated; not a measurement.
{"formula": "Y2Bi4S9", "space_group": "P-3c1", "property": "Bader charges", "method": {"name": "r²SCAN+rVV10, with Bader's analysis of the density", "program": "our DFT code", "known_error": "In our tests on over 100 crystals, our DFT code's and VASP's mean charges of an element differed by 0.01 e in the median, and by about 0.3 e at most, in perchlorates, where our DFT code's match a calculation with all the electrons."}, "notes": ["Sites are numbered by element in the order of the structure's list, and are given only where an element's atoms differ by 0.05 e or more.", "A Bader charge is not an oxidation state: in a salt it's usually smaller, and in an alloy it also counts how the atoms share the space.", "Our own script averages the atoms' charges, and gives any maximum of the density on a bond between two like atoms of a non-metal or metalloid to those atoms.", "The values leave out spin–orbit coupling.", "The remaining notes are on the crystal's structure and ground state.", "Without spin–orbit coupling, the gap in r²SCAN+rVV10 of a compound of Pb, Bi or Po can be far wider than the real one, as it is in PbTe and Bi₂Te₃.", "With spin–orbit coupling a gap in r²SCAN+rVV10 is usually too narrow, so it needn't be nearer the real one than the gap without."], "caution": "The crystal's structure or ground state is in some doubt; see the notes after the results.", "structure": {"cell": {"a": 7.016, "c": 18.613}, "sites": [["Y", "4c", 0, 0, 0.1494], ["Bi", "4d", "1/3", "2/3", 0.0175], ["Bi", "4d", "1/3", "2/3", 0.3143], ["S", "6f", 0.2919, 0, 0.25], ["S", "12g", 0.035, 0.3605, 0.9161]], "relaxed_in": "r²SCAN+rVV10", "starting_structure": "a calculated one from the Alexandria database"}, "values": {"mean_charges_e": {"Y": 2.04, "Bi": 1.44, "S": -1.09}, "charges_of_unlike_sites_e": {"S1": -1.14, "S2": -1.07}, "mean_basin_volumes_Å3": {"Y": 14.9, "Bi": 22.3, "S": 30.9}}, "ground_state": {"method": "r²SCAN+rVV10", "program": "our DFT code", "energy_above_hull_meV_per_atom": 52, "magnetic_order": "none"}, "notes_on_the_results": {"notes": ["The remaining notes are on the crystal's structure and ground state.", "The ground state's band edges weren't searched for again with spin–orbit coupling, so its gap with that may be too wide."]}, "run_times": {"this_property": ["Our DFT code, r²SCAN+rVV10 single point with Bader charges (30 atoms, 54 k-points): 28 s on 16 vCPUs (AMD EPYC)."]}}